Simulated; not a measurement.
{"formula": "Ni4As", "space_group": "I4/m", "property": "optical response and colour of a metal", "method": {"name": "r²SCAN", "program": "dft", "known_error": "In our tests on 21 metals, its reflectance near 633 nm missed the measured one by 4 percentage points in the median, but by 19 to 28 in copper, TiN and AuAl₂, and in an earlier test by 38 in VN."}, "notes": ["The spectrum is that of independent particles, without local fields or spin–orbit coupling. The free electrons' damping isn't calculated, but taken as 0.1 eV. The transitions between bands are smeared by 0.1 eV, and their lifetimes, which would smooth peaks and dips, are left out.", "A reflectance is a flat surface's at normal incidence, and the colour is that of its mirror reflection in daylight. They and ε are means over polarisations. The film is free-standing and has that mean ε, and the sunlight is AM1.5G. The sphere is far smaller than the wavelength, and a value for a range is a mean over photon energy.", "The lowest plasmon is taken as the first energy at which ε₁ rises through zero with an ε₂ under 2, or under 5 if that zero is sharp. The strongest peak of energy loss can lie far higher. Over 8 eV ε₁ often grazes zero, so the plasmon can be many eV wide, and another zero could have counted. Its energy hasn't been tested against measurement."], "structure": {"cell": {"a": 5.469, "c": 3.682}, "sites": [["Ni", "8h", 0.1944, 0.3927, 0], ["As", "2a", 0, 0, 0]], "relaxed_in": "r²SCAN", "starting_structure": "a calculated one from the Alexandria database"}, "values": {"unscreened_plasma_energy_of_free_electrons_eV": 4.78, "least_unscreened_plasma_energy_over_polarisations_eV": 4.68, "polarisation_of_plasmon_and_onset": "none, as they are those of the mean ε", "lowest_plasmon_eV": 18.6, "interband_onset_eV": null, "reflectance_percent": {"450 nm": 48, "550 nm": 55, "633 nm": 59, "650 nm": 60}, "permittivity_at_633_nm": {"ε1": -6.6, "ε2": 16}, "interband_ε2": {"0.5 eV": 79, "0.75 eV": 47, "1 eV": 35, "1.25 eV": 29, "1.5 eV": 23, "2 eV": 15, "3 eV": 10, "5 eV": 7.2}, "plasmonic_quality_−ε1/ε2_at_633_nm": 0.4, "colour_CIELAB": {"L*": 79, "a*": 1, "b*": 7, "C*": 7}, "sunlight_absorbed_by_an_opaque_piece_percent": 37, "daylight_through_a_10_nm_film_percent": 30, "width_of_hyperbolic_range_eV": 0.0, "absorption_of_a_small_sphere_in_water_um2_per_um3": {"400 to 700 nm": 20, "700 to 1350 nm": 5.1}, "mean_interband_ε2_from_800_to_2500_nm": 39}, "ground_state": {"method": "r²SCAN", "program": "dft", "energy_above_hull_meV_per_atom": 88, "magnetic_order": "none"}, "notes_on_the_results": {"notes": ["The free electrons' plasma energy is 4.78 eV (4.8 across c and 4.7 along c). The mean ε₁ first rises through zero at 3.59 eV, but with an ε₂ of 8.5 that is too damped to count as a plasmon. The lowest zero that is sharp, or has little loss, is the plasmon at 18.60 eV.", "Up to 8 eV, the mean ε₂ of the transitions between bands has a local peak of 9.2 at 6.3 eV. It is already over 1 at 0.3 eV, the lowest energy that is looked at, so no onset is given. A clear window, in which it stays under 1 just above the plasmon, is looked for only where the plasmon lies under 5 eV.", "At 633 nm, depending on the polarisation, it reflects 61% across c and 56% along c, a contrast of 5 points.", "The absorption of a small sphere of it in water has no strong, clear peak between 0.5 and 5 eV, but rises to 55 μm² per μm³ by 5 eV. The sphere's plasmon needs ε₁ near −3.5 and a small ε₂.", "From 3.12 eV to 3.79 eV, ε₁ is negative for one polarisation and positive for another, and that is the widest of several such stretches. But to count as hyperbolic it has to be larger in size than ε₂ in both, and no such range is 0.05 eV wide. Within that stretch it comes nearest at 3.46 eV, where ε is −1.4 + 9.3i across c and 1.2 + 8.0i along c."]}, "run_times": {"this_property": ["r²SCAN single point with independent-particle optics (5 atoms, 1,215 k-points, 85 bands, k·p interpolation between the k-points): 76 s on 4 vCPUs (AMD EPYC)."]}}